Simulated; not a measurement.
{"formula": "LiPbCrO4", "space_group": "Imma", "property": "Bader charges", "method": {"name": "r²SCAN+U (U = 1 eV on Cr), with Bader's analysis of the density", "program": "our DFT code", "known_error": "In our tests on over 100 crystals, our DFT code's and VASP's mean charges of an element differed by 0.01 e in the median, and by about 0.3 e at most, in perchlorates, where our DFT code's match a calculation with all the electrons."}, "notes": ["A Bader charge is not an oxidation state: in a salt it's usually smaller, and in an alloy it also counts how the atoms share the space.", "Our own script averages the atoms' charges, and gives any maximum of the density on a bond between two like atoms of a non-metal or metalloid to those atoms.", "The values leave out spin–orbit coupling.", "The remaining notes are on the crystal's structure and ground state.", "In our tests on oxides, the gap in r²SCAN with a U missed measured ones by 0.5 eV on average, and was about as often too wide as too narrow.", "r²SCAN+U can choose the wrong magnetic order, or give one to a crystal that really has none."], "values": {"mean_charges_e": {"Li": 0.91, "Pb": 2.05, "Cr": 1.87, "O": -1.21}, "mean_basin_volumes_Å3": {"Li": 3.6, "Pb": 14.2, "Cr": 7.7, "O": 15.0}}, "structure": {"cell": {"a": 5.988, "b": 6.54, "c": 8.726}, "sites": [["Li", "4e", 0, 0.25, 0.6178], ["Pb", "4a", 0, 0, 0], ["Cr", "4c", 0.25, 0.25, 0.25], ["O", "8h", 0, 0.0436, 0.2461], ["O", "8i", 0.2448, 0.25, 0.02]], "relaxed_in": "r²SCAN+U (U = 1 eV on Cr)", "starting_structure": "a calculated one from the Alexandria database"}, "ground_state": {"method": "r²SCAN+U", "program": "our DFT code", "energy_above_hull_meV_per_atom": 104, "magnetic_order": "antiferromagnetic"}, "run_times": {"this_property": ["Our DFT code, r²SCAN+U single point with Bader charges (28 atoms, 120 k-points, spin-polarised): 43 s on 16 vCPUs (Intel Xeon)."]}}